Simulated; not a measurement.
{"formula": "Cu3VTe3S", "space_group": "R3m", "property": "surface energy and band edges", "of": {"face": "(0 2 -2 1)", "terminations": ["Cu, with 2 Cu at 0.13 Å beneath it as cut", "V, with TeS at 0.73 Å beneath it as cut"]}, "method": {"name": "r²SCAN on a slab, with HSE06 for the band edges that are marked so", "program": "dft", "known_error": "In our tests on ten faces, ionisation energies were on average 0.4 eV off in HSE06 and 0.8 in r²SCAN, and up to 1.1 and 1.7 too low (MgO), and seven faces' affinities 0.3 and 0.4 eV off on average, and up to 0.9 and 1.2; the surface energy is untested."}, "notes": ["The band edges given are the crystal's own.", "The surface stress is rough: in our test on one face of a metal, it went from 0.8 to 1.9 N/m with the mesh and the thickness.", "The cut breaks 3.4 Cu–Te (2.56 Å), 1.7 Cu–S (2.28 Å) and 1.7 V–Te (2.55 Å) bonds per nm², besides 5.1 Cu–V (2.82 to 2.96 Å) contacts, for the two new faces together.", "The slab's two sides differ, so its energy and stress are their means, and any pair of numbers is in the order of the terminations.", "The slab is bare and stoichiometric. A learned potential (PET-OMat) chose its cut and starting positions, from which r²SCAN relaxed it, with its middle held. A reconstruction may have been missed.", "The values leave out spin–orbit coupling.", "The remaining notes are on the crystal's structure and ground state.", "r²SCAN puts Cu's and Ag's filled d levels too high, so such a compound's gap is typically 0.6 to 1.1 eV too narrow, and can close."], "caution": "Some of these results are doubtful; see the notes after them.", "structure": {"cell": {"a": 8.055, "c": 10.308}, "sites": [["Cu", "9b", 0.1599, 0.8401, 0], ["V", "3a", 0, 0, 0.1677], ["Te", "9b", 0.1727, 0.8273, 0.2496], ["S", "3a", 0, 0, 0.9538]], "relaxed_in": "r²SCAN", "starting_structure": "a calculated one, made by putting other elements into a structure from the Materials Project or the Crystallography Open Database and relaxing it with the learned potential PET-OMat", "slab": {"atoms": 48, "thickness_A": 19.8, "surface_cell": {"a": 8.05, "b": 8.3, "gamma": 119.0}}}, "values": {"mean_surface_energy_J_per_m2": 0.53, "ionisation_energy_eV": [5.39, 4.2], "electron_affinity_eV": [4.79, 3.6], "ionisation_energy_hse06_eV": [5.83, 4.13], "electron_affinity_hse06_eV": [4.78, 3.08], "work_function_eV": [5.53, 4.34], "mean_tensile_surface_stress_averaged_over_directions_N_per_m": 0.1, "outer_atoms_move_out_from_slab_middle_A": [{"Cu": -0.51}, {"V": -0.18}]}, "ground_state": {"method": "r²SCAN", "program": "dft", "energy_above_hull_meV_per_atom": 3, "magnetic_order": "none"}, "notes_on_the_results": {"notes": ["Relaxing moves Te atoms by up to 1.4 Å, so the values are of a face that has rearranged, and may no longer end as it was cut.", "The slab has next to no gap, because its faces have states of their own or charge passes between them. Moments or a larger reconstruction could open a gap and lower the energy.", "In the slab's middle the Fermi level lies 0.1 eV under the crystal's gap. In a thick crystal, charge would pass between the face and the inside and bend the bands, so the ionisation energy and the affinity may be too low by about as much.", "HSE06 was run on a mesh that is coarse for a slab with no gap, so its band edges are less sure."]}, "run_times": {"this_property": ["The learned potential PET-OMat, first guess at the structure, which DFT may not use (8 atoms): 10 s on 4 vCPUs (AMD EPYC).", "The learned potential PET-OMat, screening and relaxations of candidate slabs, 3 runs (at most 128 atoms): from 63 s (1 face) to 4.0 min (12 faces) on 16 vCPUs, summing to 6.3 min.", "r²SCAN single point, 16 runs: from 19 s (16 atoms, 96 k-points) to 3.5 min (48 atoms, 49 k-points, cell with vacuum) on 16 vCPUs (Intel Xeon), summing to 23 min.", "r²SCAN single point, 7 runs: from 25 s (8 atoms, 150 k-points) to 5.6 min (8 atoms, 980 k-points) on 4 vCPUs (Intel Xeon), summing to 11 min.", "r²SCAN relaxation in a fixed cell, 9 runs (cell with vacuum): from 16 s (24 atoms, 12 k-points, 4 steps) to 2.5 min (64 atoms, 9 k-points, 4 steps) on 16 vCPUs, summing to 11 min.", "r²SCAN single point with band energies, 4 runs (cell with vacuum): from 2.9 min (40 atoms, 20 k-points, bands at 29 k-points) to 4.0 min (64 atoms, 16 k-points, bands at 16 k-points) on 16 vCPUs (Intel Xeon), summing to 14 min.", "r²SCAN single point with band energies (8 atoms, 108 k-points, bands at 1 k-point): 13 s on 4 vCPUs (Intel Xeon).", "HSE06 single point with band energies (8 atoms, 108 k-points, bands at 5 k-points): 52 s on 16 vCPUs (AMD EPYC).", "HSE06 single point (8 atoms, 108 k-points): 41 s on 16 vCPUs (AMD EPYC).", "HSE06 single point, 4 runs (cell with vacuum): from 1.7 min (24 atoms, 6 k-points) to 4.7 min (32 atoms, 9 k-points) on 16 vCPUs (Intel Xeon), summing to 12 min.", "Together these used 19 vCPU-hours.", "These runs were for 5 cuts of its faces together."]}}